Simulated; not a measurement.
{"formula": "Cs3KH4", "space_group": "Cmmm", "property": "effective masses", "method": {"name": "r²SCAN+rVV10 without spin–orbit coupling or phonons, as the bare bands' conductivity masses, averaged over each edge's carriers at 300 K", "program": "The DFT code and BoltzTraP2 26.3.1", "known_error": "In our tests against HSE06 with spin–orbit coupling, r²SCAN's mean masses were 8% off for the electrons of 12 semiconductors and 13% off for the holes of nine, which were mostly too light."}, "notes": ["A carrier's mass is the harmonic mean over directions.", "The distance to the next band is the least at one k-point, among the states within 0.1 eV of the edge.", "Coordinates of k are in the reciprocal axes of the conventional cell.", "The remaining notes are on the crystal's structure and ground state.", "The gap in r²SCAN+rVV10 is typically 20 to 30% too narrow, by our tests."], "structure": {"cell": {"a": 8.731, "b": 12.285, "c": 4.314}, "sites": [["Cs", "2a", 0, 0, 0], ["Cs", "4f", 0.25, 0.25, 0.5], ["K", "2b", 0.5, 0, 0], ["H", "4h", 0.268, 0, 0.5], ["H", "4i", 0, 0.2603, 0]], "relaxed_in": "r²SCAN+rVV10", "starting_structure": "a calculated one from the Alexandria database"}, "values": {"electron_mass_mₑ": 0.5, "electron_masses_by_direction_mₑ": {"along a": 0.47, "along b": 0.52, "along c": 0.53}, "electron_density_of_states_mass_mₑ": 0.51, "effective_density_of_conduction_states_at_300_K_per_cm3": 9.1e+18, "conduction_bottom_at": "Γ", "distance_to_the_next_conduction_band_eV": 0.2, "hole_mass_mₑ": 0.82, "hole_masses_by_direction_mₑ": {"along a": 0.69, "along c": 0.69, "along b": 1.3}, "hole_density_of_states_mass_mₑ": 1.1, "effective_density_of_valence_states_at_300_K_per_cm3": 3.1e+19, "valence_top_at": "zone-boundary point k = (0, 1, 0.5)", "distance_to_the_next_valence_band_eV": 0.16}, "ground_state": {"method": "r²SCAN+rVV10", "program": "dft", "energy_above_hull_meV_per_atom": 22, "magnetic_order": "none"}, "notes_on_the_results": {"notes": ["The valence band comes within 0.02 eV of its top at Γ too."]}, "run_times": {"this_property": ["r²SCAN+rVV10 single point with band energies (8 atoms, 54 k-points, bands at 48 k-points): 17 s on 4 vCPUs (Intel Xeon).", "r²SCAN+rVV10 single point with band energies, 4 runs (8 atoms, 54 k-points): from 6 s (bands at 188 k-points) to 11 s (bands at 320 k-points) on 16 vCPUs (Intel Xeon), summing to 31 s.", "BoltzTraP2, band interpolation and Boltzmann transport (8 atoms, 4 bands, 379 irreducible k-points): 3 s on 4 vCPUs (AMD EPYC).", "Together these used 9.6 vCPU-minutes."]}}